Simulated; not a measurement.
{"title": "Solution and diffusion of N in amorphous Al₆₀Ti₄₀", "host": "amorphous Al₆₀Ti₄₀", "guest": "N", "method": "Plane-wave PAW DFT in VASP 6.6.1, as means over periodic cells of 100 to 120 atoms that learned potentials quenched. The learned potential PET-MAD-S 1.6 mapped the guest's sites and hops. r²SCAN chose among them, and relaxed the lowest site and the highest saddle. PBEsol and RPBE are single points on those structures, scaled to their own volumes of the host, and may themselves prefer others. The searches, relaxations and vibrations used 400 eV, the k-point (¼, ¼, ¼), Gaussian smearing of 0.15 eV and, for most elements, cheaper PAW files. The final single points used 500 eV, a shifted 2×2×2 mesh and smearing of 0.1 eV, extrapolated to none, with the files N_GW_new, Al, Ti_sv. Atoms were moved without spin. r²SCAN's final run was repeated from starting moments for the glass alone, and for another structure if that or a rough test of its own gained over 0.01 eV. The lower counts, and the other methods have no spin. r²SCAN favours moments, so a few μB in a cell needn't mean that the real glass is magnetic. The potential's own forces on the glass alone were subtracted from it, and we added weak springs against the glass's rearrangements, which it puts too low. Sites and tops were ranked by DFT's single points, less the potential's estimate of their further relaxation, and it also chose the steps of DFT's relaxations. The highest saddle was converged on DFT's forces, has a negative curvature along its mode, and was relaxed to both sides. The energies of the other sites and tops are r²SCAN's single points at structures that the potential relaxed, and so are too high, and can lie over the converged saddle. The chain's neighbours and jumps are all the potential's, and its sample of places is spread evenly over the potential's ranking.", "lab_check": "This sort of case hasn't been checked against measurements. For H in metallic glasses, the same calculation mostly gave barriers that were too high, by 30 to 80%, and too low a D.", "known_errors": "Six cells with H, O or F were repeated in r²SCAN in four ways: on a 3×3×3 mesh, at 600 eV with more exact PAW files, relaxed on the final settings, and in a second program (our DFT code). The activation energy of diffusion moved by at most 0.08 eV or 6%, and the solution energy by at most 0.03 eV or 14% for H, and 0.11 eV or 3% for O and F. The search can err by more. A harder map, from another seed, changed neither energy in three cells with H. In six with O or F it left the solution energy alone, and changed the activation energy by −7 to +3%, or once by −13% through a fall of the glass's own. In three with Cl it moved the solution energy by −0.9 to +0.2 eV (up to 70%), and the activation energy by −8 to +39%. Relaxing four more sites in DFT gave a lower total energy in 2 of 12 cells with O or F, by 8 and 24% of the activation energy, perhaps through falls of the glass's own. No other guest had these tests. They came before a further search, with the guest in each host atom's place, which a cell names if it had it. Between the cells of one glass, the activation energy of diffusion has a standard deviation of about 15%. The solution energy's is 0.06 eV for H in alloys and 0.2 eV in nitrides and carbides (of a typical 0.4 eV), 0.2 to 0.3 eV for N, O and F (about 10%), 0.3 to 0.4 eV for B, C and Cl (35 to 50%), and 0.2, 0.45 and 0.7 eV for He, S and Ar (about 20%). Br's is 0.7 eV, as large as its typical value. A smaller difference between two hosts may be chance.", "the_host": {"cells": "3 periodic cells with no surface, chosen from four or five for a low energy and no strong Bragg peak, though so small a cell can be partly ordered or demixed. Learned potentials quenched them from the melt (PET-MAD-S 1.6 at about 60 and 700 K/ps). The learned PET-MAD-S 1.6 annealed each briefly and kept whichever of 630 or more local disturbances, swaps of unlike atoms among them, lowered it, and r²SCAN relaxed it to about zero stress, in our DFT code, which also gave its density and modulus. Such a glass can still settle further, and a deposited film can be more porous, less pure or crystalline.", "atoms_in_a_cell": {"Al": 60, "Ti": 40}, "density_g_cm3": 3.57, "rough_bulk_modulus_GPa": 110.0}, "definitions": "The guest is one added, neutral atom in a cell of fixed size. No atom is taken out, so a slow reaction with the film could end lower. Its solution energy is that of the lowest site found, over the glass and one atom's share of N₂ gas, in the same method. The activation energy of permeation is that of the highest saddle on the lowest chain of hops found that repeats without end, in whichever direction is easiest, from the same zero, and can be negative. That of diffusion is the difference of the two. Both are for a dilute guest that has found the lowest site, with no pores, surfaces or other guests, and none of the three includes vibrations. A chain restores the glass once in each period, so any easier way that leaves it changed, as by trading places with its atoms, is missed. Sites at which the potential shows that the glass has had a fall of its own aren't used. Where DFT still finds that the glass's moves at the site or the saddle lower it without the guest, that energy counts from the lower glass. The guest's own damage can hide such a fall, and none is taken out of the total energies of the chain and the other places. Vibrations are the guest's own, harmonic, with the host held, and at the saddle the two highest count. All three can be real there, since the unstable mode also moves the host. A zero-point term is to be added to its energy. D can be off by several orders of magnitude, and by most when cold. It's the chain's mean squared jump times the quantum harmonic rate from the lowest site over the highest saddle, with no tunnelling, no other sites filled and no other saddles. Its mean over the cells is geometric. A partial volume comes from the rise in pressure and the host's rough bulk modulus, and so does the estimated change at a relaxed volume, which isn't included in any value. Neighbours are at most 15% farther than the nearest atom, or 28% once each distance is divided by the sum of the two covalent radii. atoms_near gives the x, y and z from the guest, in Å, of the atoms within 3.4 Å. Charges are Bader's.", "means_over_the_cells": {"solution_energy_eV": {"r²SCAN": -2.97, "PBEsol": -3.12, "RPBE": -2.31}, "activation_energy_of_permeation_eV": {"r²SCAN": -1.0, "PBEsol": -1.11, "RPBE": -0.5}, "activation_energy_of_diffusion_eV": {"r²SCAN": 1.96, "PBEsol": 2.0, "RPBE": 1.81}, "zero-point_terms_eV": {"r²SCAN": {"solution_energy": 0.01, "activation_energy_of_permeation": -0.01, "activation_energy_of_diffusion": -0.02}}, "log10_of_D_in_m²_per_s": {"25 °C": {"r²SCAN": -39.8, "PBEsol": -40.5, "RPBE": -37.2, "spread": 3.3}, "100 °C": {"r²SCAN": -33.2, "PBEsol": -33.7, "RPBE": -31.1, "spread": 2.6}, "400 °C": {"r²SCAN": -21.4, "PBEsol": -21.7, "RPBE": -20.2, "spread": 1.4}}, "log10_of_the_ideal_gas's_pressure_in_bar_that_half_fills_the_lowest_site": {"25 °C": {"r²SCAN": -91.9, "PBEsol": -96.9, "RPBE": -69.7, "spread": 27.2}, "100 °C": {"r²SCAN": -71.6, "PBEsol": -75.6, "RPBE": -53.9, "spread": 21.7}, "400 °C": {"r²SCAN": -35.8, "PBEsol": -38.1, "RPBE": -26.0, "spread": 12.1}}}, "methods_agree_on_the_sign_of": {"solution_energy": true, "activation_energy_of_permeation": true}, "methods'_spread_as_a_%_of_the_activation_energy_of_diffusion": 10, "by_cell": {"cell 1": {"search": "On the potential, 220 starts, 100 shakes of the lower sites and 726 rough paths gave sites at 174 places over 1 Å apart, and 93 saddles. No saddles were found to join 25 of the paths that were refined, which count by their highest points. In its further search for the lowest site, 500 starts had the guest in a host atom's place, and that atom in a hole beside it.", "solution_energy_eV": {"r²SCAN": -3.07, "PBEsol": -3.19, "RPBE": -2.38}, "activation_energy_of_permeation_eV": {"r²SCAN": -0.91, "PBEsol": -1.11, "RPBE": -0.48}, "activation_energy_of_diffusion_eV": {"r²SCAN": 2.16, "PBEsol": 2.08, "RPBE": 1.89}, "r²SCAN": {"lowest_site": {"neighbours_Å": "Ti 1.98, Ti 2.00, Al 2.10, Ti 2.10, Ti 2.15, Ti 2.18", "charge_e": -2.02, "cell's_moment_μB": {"with_the_guest": 7.25, "glass_alone": 6.21}, "wavenumbers_per_cm": "373, 432, 614", "partial_volume_Å³": 2.6, "estimated_change_at_a_relaxed_volume_eV": 0.0, "host's_largest_move_Å": "Ti 0.29", "without_the_guest": "the glass relaxes back", "atoms_near": "Ti 1.92 0.21 0.44; Ti -1.89 -0.21 -0.61; Al -0.44 1.89 0.79; Ti 0.53 -1.86 -0.81; Ti 0.34 1.17 -1.77; Ti -0.89 -0.69 1.87; Al -1.81 -2.82 0.45; Al 1.36 0.66 3.04"}, "highest_saddle": {"neighbours_Å": "Al 1.86, Al 1.92, Ti 1.97, Ti 2.00, Ti 2.49", "charge_e": -2.19, "cell's_moment_μB": {"with_the_guest": 7.13, "glass_alone": 6.21}, "wavenumbers_per_cm": "165i, 559, 633", "partial_volume_Å³": 6.9, "estimated_change_at_a_relaxed_volume_eV": -0.02, "host's_largest_move_Å": "Al 0.68", "without_the_guest": "the glass relaxes back", "atoms_near": "Al 1.13 -0.56 1.37; Al -1.37 0.65 1.18; Ti -0.45 1.03 -1.62; Ti 0.60 -1.60 -1.04; Ti 1.14 2.05 0.85; Al 2.43 0.52 -1.30; Ti -2.70 -1.00 -0.66; Ti -1.53 -2.22 1.56"}, "total_energies_over_the_lowest_site's_on_the_searches'_settings_eV": {"an_even_sample_of_the_places": [["2 Al, 4 Ti", 0.81], ["2 Al, 3 Ti", 1.2], ["3 Al, 3 Ti", 1.18], ["1 Al, 4 Ti", 1.73], ["4 Al, 3 Ti", 1.64], ["3 Al, 2 Ti", 1.89], ["3 Al, 2 Ti", 1.85], ["3 Al, 2 Ti", 2.11], ["3 Al, 2 Ti", 2.02], ["2 Al, 2 Ti", 2.47]], "one_period_of_the_chain": [{"from": "2 Al, 3 Ti", "site_eV": 1.2, "jump_Å": 1.9, "through": "2 Al, 3 Ti", "converged_saddle_eV": 2.05}, {"from": "2 Al, 4 Ti", "site_eV": 0.81, "jump_Å": 0.0, "saddle": "none on the potential"}, {"from": "2 Al, 4 Ti", "site_eV": 0.8, "jump_Å": 2.9, "through": "3 Ti", "rough_path's_top_eV": 1.96}, {"from": "1 Al, 5 Ti", "site_eV": 0.1, "jump_Å": 0.0, "saddle": "none on the potential"}, {"from": "1 Al, 5 Ti", "site_eV": 0.2, "jump_Å": 2.3, "through": "4 Ti", "rough_path's_top_eV": 1.05}, {"from": "1 Al, 5 Ti", "site_eV": 0.34, "jump_Å": 1.4, "through": "4 Ti", "rough_path's_top_eV": 0.77}, {"from": "6 Ti", "site_eV": 0.57, "jump_Å": 0.3, "through": "5 Ti", "top_eV": 0.55}, {"from": "5 Ti", "site_eV": 0.51, "jump_Å": 2.7, "through": "1 Al, 4 Ti", "rough_path's_top_eV": 1.73}, {"from": "1 Al, 5 Ti", "site_eV": 1.62, "jump_Å": 2.0, "through": "1 Al, 4 Ti", "top_eV": 2.06}, {"from": "1 Al, 4 Ti", "site_eV": 0.8, "jump_Å": 1.9, "through": "4 Ti", "top_eV": 1.71}, {"from": "1 Al, 4 Ti", "site_eV": 1.44, "jump_Å": 1.6, "through": "1 Al, 3 Ti", "top_eV": 1.69}, {"from": "2 Al, 4 Ti", "site_eV": 1.29, "jump_Å": 1.4, "through": "2 Al, 3 Ti", "top_eV": 2.03}, {"from": "2 Al, 3 Ti", "site_eV": 1.6, "jump_Å": 1.0, "through": "2 Al, 2 Ti", "top_eV": 1.8}, {"from": "3 Al, 2 Ti", "site_eV": 1.54, "jump_Å": 0.2, "saddle": "none on the potential"}, {"from": "3 Al, 2 Ti", "site_eV": 1.54, "jump_Å": 0.2, "through": "3 Al, 2 Ti", "rough_path's_top_eV": 1.56}, {"from": "3 Al, 3 Ti", "site_eV": 1.59, "jump_Å": 1.7, "through": "1 Al, 3 Ti", "top_eV": 2.08}, {"from": "2 Al, 4 Ti", "site_eV": 1.86, "jump_Å": 1.4, "through": "1 Al, 3 Ti", "top_eV": 2.1}, {"from": "2 Al, 3 Ti", "site_eV": 1.68, "jump_Å": 1.8, "through": "2 Al, 2 Ti", "top_eV": 2.17}, {"from": "2 Al, 3 Ti", "site_eV": 1.8, "jump_Å": 1.6, "through": "2 Al, 2 Ti", "top_eV": 2.04}]}}}, "cell 2": {"search": "On the potential, 220 starts, 100 shakes of the lower sites and 395 rough paths gave sites at 169 places over 1 Å apart, and 64 saddles. No saddles were found to join 2 of the paths that were refined, which count by their highest points. In its further search for the lowest site, 500 starts had the guest in a host atom's place, and that atom in a hole beside it.", "solution_energy_eV": {"r²SCAN": -2.97, "PBEsol": -3.09, "RPBE": -2.25}, "activation_energy_of_permeation_eV": {"r²SCAN": -1.05, "PBEsol": -1.06, "RPBE": -0.52}, "activation_energy_of_diffusion_eV": {"r²SCAN": 1.91, "PBEsol": 2.03, "RPBE": 1.73}, "r²SCAN": {"lowest_site": {"neighbours_Å": "Al 1.99, Ti 2.03, Ti 2.03, Al 2.05, Ti 2.21, Ti 2.26", "charge_e": -2.21, "cell's_moment_μB": {"with_the_guest": 3.85, "glass_alone": 5.43}, "wavenumbers_per_cm": "381, 473, 564", "partial_volume_Å³": 0.4, "estimated_change_at_a_relaxed_volume_eV": 0.0, "host's_largest_move_Å": "Ti 0.23", "without_the_guest": "the glass relaxes back", "atoms_near": "Al 0.49 1.69 0.93; Ti 1.22 0.48 -1.54; Ti -1.12 -0.62 1.58; Al 1.49 -1.27 0.60; Ti -0.69 -1.94 -0.80; Ti -1.68 0.87 -1.23"}, "highest_saddle": {"neighbours_Å": "Al 1.90, Ti 1.95, Al 1.95, Ti 2.18", "charge_e": -2.07, "cell's_moment_μB": {"with_the_guest": 3.94, "glass_alone": 5.43}, "wavenumbers_per_cm": "132, 447, 572", "partial_volume_Å³": 4.3, "estimated_change_at_a_relaxed_volume_eV": 0.0, "host's_largest_move_Å": "Al 0.62", "without_the_guest": "the glass relaxes back", "atoms_near": "Al -0.32 1.78 -0.59; Ti -1.74 -0.88 0.06; Al 0.77 -1.60 -0.79; Ti -0.10 1.03 1.92; Ti 0.37 0.22 -2.81; Al 0.18 -1.88 2.20; Al 2.62 1.32 0.73; Al 2.87 0.29 -1.70; Ti 2.83 -1.44 1.20"}, "total_energies_over_the_lowest_site's_on_the_searches'_settings_eV": {"an_even_sample_of_the_places": [["2 Al, 4 Ti", 0.86], ["3 Al, 3 Ti", 0.9], ["2 Al, 3 Ti", 1.47], ["2 Al, 4 Ti", 1.43], ["3 Al, 3 Ti", 1.48], ["2 Al, 2 Ti", 1.63], ["2 Al, 3 Ti", 1.81], ["3 Al, 2 Ti", 1.71], ["2 Al, 3 Ti", 1.94], ["2 Al, 2 Ti", 2.19]], "one_period_of_the_chain": [{"from": "2 Al, 4 Ti", "site_eV": 0.04, "jump_Å": 2.4, "through": "2 Al, 2 Ti", "converged_saddle_eV": 1.98}, {"from": "3 Al, 3 Ti", "site_eV": 1.48, "jump_Å": 1.2, "through": "3 Al, 2 Ti", "top_eV": 1.81}, {"from": "3 Al, 2 Ti", "site_eV": 1.57, "jump_Å": 1.6, "through": "2 Al, 2 Ti", "top_eV": 1.65}, {"from": "2 Al, 4 Ti", "site_eV": 1.34, "jump_Å": 0.7, "through": "2 Al, 3 Ti", "top_eV": 1.35}, {"from": "2 Al, 4 Ti", "site_eV": 1.24, "jump_Å": 1.3, "through": "2 Al, 3 Ti", "top_eV": 1.71}, {"from": "2 Al, 3 Ti", "site_eV": 1.76, "jump_Å": 1.6, "through": "2 Al, 2 Ti", "top_eV": 1.87}, {"from": "2 Al, 3 Ti", "site_eV": 1.5, "jump_Å": 0.4, "saddle": "none on the potential"}, {"from": "3 Al, 3 Ti", "site_eV": 1.16, "jump_Å": 1.7, "through": "2 Al, 3 Ti", "top_eV": 1.96}, {"from": "2 Al, 4 Ti", "site_eV": 0.82, "jump_Å": 1.9, "through": "1 Al, 3 Ti", "top_eV": 1.26}, {"from": "1 Al, 4 Ti", "site_eV": 0.72, "jump_Å": 1.8, "through": "3 Ti", "converged_saddle_eV": 1.71}, {"from": "1 Al, 3 Ti", "site_eV": 1.55, "jump_Å": 0.9, "through": "1 Al, 3 Ti", "top_eV": 1.59}, {"from": "2 Al, 4 Ti", "site_eV": 1.29, "jump_Å": 0.6, "through": "2 Al, 3 Ti", "top_eV": 1.45}, {"from": "2 Al, 3 Ti", "site_eV": 1.5, "jump_Å": 1.9, "through": "2 Al, 3 Ti", "rough_path's_top_eV": 1.69}, {"from": "1 Al, 3 Ti", "site_eV": 1.6, "jump_Å": 1.1, "through": "1 Al, 3 Ti", "top_eV": 1.37}, {"from": "2 Al, 4 Ti", "site_eV": 1.23, "jump_Å": 1.1, "through": "2 Al, 3 Ti", "top_eV": 1.42}, {"from": "2 Al, 3 Ti", "site_eV": 0.99, "jump_Å": 1.4, "through": "1 Al, 3 Ti", "top_eV": 1.41}, {"from": "2 Al, 4 Ti", "site_eV": 0.75, "jump_Å": 1.8, "through": "1 Al, 3 Ti", "top_eV": 1.9}, {"from": "1 Al, 4 Ti", "site_eV": 1.02, "jump_Å": 1.7, "through": "1 Al, 4 Ti", "top_eV": 1.26}]}}}, "cell 3": {"search": "On the potential, 220 starts, 100 shakes of the lower sites and 305 rough paths gave sites at 159 places over 1 Å apart, and 29 saddles. No saddles were found to join 2 of the paths that were refined, which count by their highest points. In its further search for the lowest site, 500 starts had the guest in a host atom's place, and that atom in a hole beside it.", "solution_energy_eV": {"r²SCAN": -2.87, "PBEsol": -3.07, "RPBE": -2.31}, "activation_energy_of_permeation_eV": {"r²SCAN": -1.05, "PBEsol": -1.17, "RPBE": -0.5}, "activation_energy_of_diffusion_eV": {"r²SCAN": 1.82, "PBEsol": 1.9, "RPBE": 1.81}, "r²SCAN": {"lowest_site": {"neighbours_Å": "Ti 1.94, Ti 1.98, Ti 2.11, Ti 2.12, Ti 2.14", "cell's_moment_μB": {"with_the_guest": 3.12, "glass_alone": 5.04}, "wavenumbers_per_cm": "299, 430, 633", "partial_volume_Å³": 3.5, "estimated_change_at_a_relaxed_volume_eV": 0.0, "host's_largest_move_Å": "Ti 0.31", "without_the_guest": "the glass relaxes back", "atoms_near": "Ti 0.74 -1.06 -1.45; Ti -0.55 1.16 1.50; Ti -0.95 -1.72 0.77; Ti -1.35 0.99 -1.30; Ti 1.82 1.12 -0.18; Al 1.67 -0.88 2.01; Al -3.12 0.27 0.95; Al 0.93 1.45 -2.85"}, "highest_saddle": {"neighbours_Å": "Al 1.83, Ti 1.94, Ti 2.01, Ti 2.14, Ti 2.17", "charge_e": -1.99, "cell's_moment_μB": {"with_the_guest": 5.24, "glass_alone": 5.04}, "wavenumbers_per_cm": "273, 381, 662", "partial_volume_Å³": 8.1, "estimated_change_at_a_relaxed_volume_eV": -0.02, "host's_largest_move_Å": "Al 0.63", "without_the_guest": "the glass relaxes back", "atoms_near": "Al 1.67 -0.76 0.03; Ti -1.68 -0.45 0.86; Ti -0.57 1.65 -0.98; Ti -0.23 -1.22 -1.75; Ti 0.64 0.97 1.82; Ti 2.31 1.87 -0.73; Al -1.77 2.22 1.40; Ti -0.08 -3.20 0.62; Al -2.82 0.04 -1.70; Al 1.26 0.81 -3.05"}, "total_energies_over_the_lowest_site's_on_the_searches'_settings_eV": {"an_even_sample_of_the_places": [["1 Al, 4 Ti", 0.88], ["2 Al, 4 Ti", 1.05], ["1 Al, 4 Ti", 1.23], ["3 Al, 3 Ti", 1.11], ["2 Al, 3 Ti", 1.5], ["4 Al, 1 Ti", 1.39], ["3 Al, 2 Ti", 1.59], ["3 Al, 2 Ti", 1.84], ["2 Al, 3 Ti", 2.09], ["2 Al, 2 Ti", 2.55]], "one_period_of_the_chain": [{"from": "1 Al, 5 Ti", "site_eV": 1.27, "jump_Å": 1.1, "through": "1 Al, 4 Ti", "converged_saddle_eV": 1.85}, {"from": "1 Al, 5 Ti", "site_eV": 1.44, "jump_Å": 0.8, "through": "1 Al, 4 Ti", "top_eV": 1.64}, {"from": "1 Al, 4 Ti", "site_eV": 1.44, "jump_Å": 1.1, "through": "1 Al, 3 Ti", "top_eV": 1.54}, {"from": "2 Al, 3 Ti", "site_eV": 1.2, "jump_Å": 1.4, "through": "2 Al, 2 Ti", "top_eV": 1.39}, {"from": "2 Al, 4 Ti", "site_eV": 0.53, "jump_Å": 1.6, "through": "1 Al, 4 Ti", "top_eV": 1.26}, {"from": "1 Al, 4 Ti", "site_eV": 0.63, "jump_Å": 2.4, "through": "2 Al, 2 Ti", "top_eV": 1.68}, {"from": "2 Al, 3 Ti", "site_eV": 1.47, "jump_Å": 0.7, "through": "1 Al, 3 Ti", "top_eV": 1.58}, {"from": "1 Al, 4 Ti", "site_eV": 1.45, "jump_Å": 1.4, "through": "1 Al, 3 Ti", "top_eV": 1.63}, {"from": "3 Al, 3 Ti", "site_eV": 1.17, "jump_Å": 2.1, "through": "1 Al, 3 Ti", "converged_saddle_eV": 1.85}, {"from": "1 Al, 4 Ti", "site_eV": 1.01, "jump_Å": 1.2, "through": "1 Al, 3 Ti", "top_eV": 1.27}, {"from": "1 Al, 4 Ti", "site_eV": 0.5, "jump_Å": 1.5, "through": "4 Ti", "top_eV": 1.0}, {"from": "5 Ti", "site_eV": 0.07, "jump_Å": 1.1, "through": "4 Ti", "top_eV": 0.52}, {"from": "1 Al, 4 Ti", "site_eV": 0.38, "jump_Å": 1.4, "through": "1 Al, 3 Ti", "top_eV": 1.61}, {"from": "2 Al, 3 Ti", "site_eV": 1.46, "jump_Å": 0.5, "through": "2 Al, 3 Ti", "top_eV": 1.71}, {"from": "2 Al, 4 Ti", "site_eV": 1.53, "jump_Å": 1.4, "through": "2 Al, 4 Ti", "top_eV": 1.74}, {"from": "2 Al, 4 Ti", "site_eV": 0.64, "jump_Å": 2.0, "through": "2 Al, 2 Ti", "top_eV": 1.87}, {"from": "1 Al, 3 Ti", "site_eV": 1.22, "jump_Å": 0.8, "saddle": "none on the potential"}, {"from": "1 Al, 3 Ti", "site_eV": 1.48, "jump_Å": 0.8, "through": "1 Al, 3 Ti", "top_eV": 1.44}, {"from": "1 Al, 4 Ti", "site_eV": 1.35, "jump_Å": 0.8, "through": "1 Al, 4 Ti", "top_eV": 1.35}]}}}}, "run_times": ["r²SCAN relaxation of the glass alone, in VASP, 3 runs (100 atoms): 393 to 714 s each on 16 vCPUs (AMD EPYC, Intel Xeon).", "a map of the guest's sites and hops on the learned potential PET-MAD-S 1.6, 3 runs (101 atoms): 1,652 to 6,736 s each on 32 vCPUs (Intel Xeon).", "r²SCAN single points, relaxations and vibrations at the guest's sites, in VASP, 5 runs (101 atoms): 699 to 3,133 s each on 32 vCPUs (Intel Xeon).", "final r²SCAN single point without spin, in VASP, 9 runs (100 to 101 atoms): 831 to 1,667 s each on 32 vCPUs (AMD EPYC, Intel Xeon).", "final r²SCAN single point with spin, in VASP, 9 runs (100 to 101 atoms): 2,284 to 6,472 s each on 32 vCPUs (AMD EPYC, Intel Xeon).", "r²SCAN single points with and without spin, in VASP, 6 runs (101 atoms): 773 to 1,718 s each on 16 vCPUs (AMD EPYC, Intel Xeon).", "final PBEsol single point without spin, in VASP, 9 runs (100 to 101 atoms): 248 to 589 s each on 32 vCPUs (AMD EPYC, Intel Xeon).", "final RPBE single point without spin, in VASP, 9 runs (100 to 101 atoms): 282 to 984 s each on 32 vCPUs (AMD EPYC, Intel Xeon).", "r²SCAN relaxation of the glass with its guest taken out, in VASP, 6 runs (100 atoms): 556 to 1,016 s each on 16 vCPUs (AMD EPYC, Intel Xeon).", "r²SCAN single points, saddles and vibrations along the guest's chains of hops, in VASP, 3 runs (101 atoms): 9,897 to 15,081 s each on 32 vCPUs (AMD EPYC, Intel Xeon).", "the guest in the host's atoms' places, on the learned potential PET-MAD-S 1.6, 3 runs (101 atoms): 698 to 985 s each on 32 vCPUs (AMD EPYC, Intel Xeon).", "r²SCAN single points of the guest's gas or crystal, in VASP (2 atoms): 238 s on 16 vCPUs (Intel Xeon).", "PBEsol single points of the guest's gas or crystal, in VASP (2 atoms): 214 s on 16 vCPUs (AMD EPYC).", "RPBE single points of the guest's gas or crystal, in VASP (2 atoms): 328 s on 16 vCPUs (AMD EPYC)."]}